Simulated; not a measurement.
{"formula": "K2CaGeCl6", "space_group": "R3", "property": "band gap", "method": {"name": "HSE06, without phonons or spin–orbit coupling, but for the values that name the coupling", "program": "dft"}, "notes": ["Coordinates of k are in the reciprocal axes of the conventional cell."], "structure": {"cell": {"a": 7.398, "c": 17.772}, "sites": [["K", "3a", 0, 0, 0], ["K", "3a", 0, 0, 0.4977], ["Ca", "3a", 0, 0, 0.7307], ["Ge", "3a", 0, 0, 0.2302], ["Cl", "9b", 0.0829, 0.338, 0.308], ["Cl", "9b", 0.0871, 0.7418, 0.8096]], "relaxed_in": "r²SCAN+rVV10", "starting_structure": "a calculated one from the Alexandria database"}, "values": {"band_gap_eV": 4.83, "gap_type": "indirect, but nearly direct", "valence_top_at": "zone-boundary point k = (0, 0, 1.5)", "conduction_bottom_at": "zone-boundary point k = (0.5, 0, 0.5)", "least_direct_gap_eV": 4.84, "least_direct_gap_at": "zone-boundary point k = (0, 0, 1.5)", "band_gap_with_spin_orbit_eV": 4.8}, "ground_state": {"method": "r²SCAN+rVV10", "program": "dft", "energy_above_hull_meV_per_atom": 56, "band_gap_eV": 4.15, "magnetic_order": "none"}, "notes_on_the_results": {"notes": ["The gap with spin–orbit coupling is HSE06's, less the 0.03 eV that the coupling takes from the gap in r²SCAN on this structure."], "on_the_method": {"known_error": "In our tests on ten ionic halides to which it gave 4 to 6 eV, HSE06 was 1.1 to 2.6 eV narrower than the measured band gap."}}, "run_times": {"this_property": ["HSE06 single point with band energies (10 atoms, 3×3×3 k-mesh, bands at 3 k-points): 18 s on 16 vCPUs (AMD EPYC).", "r²SCAN single point, 2 runs (10 atoms): 9 s (50 k-points) and 19 s (5×5×5 k-mesh) on 4 vCPUs (Intel Xeon).", "r²SCAN single point with band energies, 2 runs (10 atoms, 50 k-points): 12 s (bands at 10 k-points) and 24 s (bands at 42 k-points) on 4 vCPUs (Intel Xeon).", "r²SCAN+SOC single point with band energies (10 atoms, 50 k-points, with a search for the band edges over many further k-points): 36 s on 16 vCPUs (Intel Xeon).", "Together these used 19 vCPU-minutes.", "Of these, the runs added for a study of the band edges with spin–orbit coupling (methods run: r²SCAN, r²SCAN+SOC) used 14 vCPU-minutes.", "A calculation may also rest on runs that weren't added for it."]}}